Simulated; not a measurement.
{"formula": "Gd5Mo2O12", "space_group": "P1", "property": "orbital make-up of the electronic states", "method": {"name": "r²SCAN+U (U = 2.7 eV on Mo), with Löwdin's projections of the states", "program": "our DFT code", "known_error": "In our tests on eleven compounds of Cr to Ni, VASP's U, which acts on other orbitals than our DFT code's, gave the d states 1 to 9 points more of the valence edge, in one made the lowest empty state another band's, and moved the d states' centre up by up to 0.4 eV and the anion's p down by up to 0.6 in the five where those were compared, while another choice of orbitals often changes a share by 10 to 60% of itself."}, "notes": ["Our DFT code projects the states on free atoms' orbitals, made orthogonal by Löwdin's method, and our own script averages over energy, so counts and shares are approximate.", "A shell's centre is the mean energy of the middle 80% of its filled states, over all its element's atoms, and its marks are the means around their 10% and 90% points. Its count includes its share of the bonds, so a formally empty shell has one too.", "What a shell has below the lowest energy that is counted, as in the 2s bands of N, O and F, is left out, so its count can be short.", "r²SCAN puts Gd's filled 4f states about 3 eV too high, and its empty ones too low.", "Energies are from the valence-band top, and states are counted down to −12 eV. A shell may have gaps between its marks, so its centre is a mean and needn't be a level. Weight in a distant band can pull a mark far out, and the centre too.", "The U lowers the filled states of the shell that it acts on and raises the empty ones, so these figures depend on its size.", "The shares of the highest filled and the lowest empty state are means over any states that are degenerate with them. Those within 0.3 eV can differ, since a flatter band nearby can outweigh that state.", "The rest of the states lies in shells that aren't named, such as most elements' outer s, or in no orbital, as between the atoms. Most metals' empty p shells aren't projected on, so their neighbours' counts and shares take in part of that weight.", "The d shell of Gd is wide enough to take in part of the neighbours' states, so its weight in the filled states can be too high.", "These states are calculated without spin–orbit coupling, which would split Gd 4f.", "The remaining notes are on the crystal's structure and ground state.", "The gap in r²SCAN+U may be too narrow, but a U on Mo or W can also open a gap in a crystal that is really a metal.", "r²SCAN+U can choose the wrong magnetic order, or give one to a crystal that really has none.", "With a U, an order of the d orbitals can distort a crystal far more than it really does."], "caution": "The crystal's structure or ground state is in some doubt; see the notes after the results.", "values": {"filled_shells": {"Gd 5d": {"electrons_per_atom": 1.2, "centre_eV": -3.65, "lower_mark_eV": -5.6, "upper_mark_eV": -2.2}, "Gd 4f": {"electrons_per_atom": 7.1, "centre_eV": -3.42, "lower_mark_eV": -3.8, "upper_mark_eV": -2.7}, "Mo 4d": {"electrons_per_atom": 3.7, "centre_eV": -4.52, "lower_mark_eV": -6.5, "upper_mark_eV": -0.6}, "O 2p": {"electrons_per_atom": 4.9, "centre_eV": -3.43, "lower_mark_eV": -5.7, "upper_mark_eV": -1.9}}, "shares_within_0.3_eV_of_the_valence_band_top_percent": {"Mo 4d": 48, "O 2p": 43, "Gd 5d": 4, "Gd 4f": 1, "the rest": 3}, "shares_within_0.3_eV_of_the_conduction_band_bottom_percent": {"Mo 4d": 64, "O 2p": 26, "Gd 5d": 5, "Gd 4f": 2, "the rest": 4}, "shares_of_the_highest_filled_state_percent": {"Mo 4d": 48, "O 2p": 44, "Gd 5d": 4, "Gd 4f": 1, "the rest": 3}, "shares_of_the_lowest_empty_state_percent": {"Mo 4d": 68, "O 2p": 22, "Gd 5d": 5, "Gd 4f": 2, "the rest": 3}, "other_spins_edge_below_the_valence_band_top_eV": 0.65, "other_spins_edge_above_the_conduction_band_bottom_eV": 0.0, "top_and_bottom_have_opposite_spins": false}, "structure": {"cell": {"a": 5.845, "b": 6.864, "c": 7.565, "alpha": 106.05, "beta": 90.11, "gamma": 115.11}, "sites": [["Gd", "1a", 0, 0, 0], ["Gd", "1a", 0.0005, 0.9864, 0.4656], ["Gd", "1a", 0.3074, 0.6113, 0.1365], ["Gd", "1a", 0.6128, 0.2226, 0.2793], ["Gd", "1a", 0.6225, 0.2349, 0.8144], ["Mo", "1a", 0.0944, 0.6101, 0.6397], ["Mo", "1a", 0.5468, 0.6109, 0.6338], ["O", "1a", 0.2115, 0.9195, 0.2139], ["O", "1a", 0.214, 0.9248, 0.7174], ["O", "1a", 0.3116, 0.6107, 0.8372], ["O", "1a", 0.3201, 0.6096, 0.4409], ["O", "1a", 0.4036, 0.2975, 0.06], ["O", "1a", 0.4081, 0.2777, 0.5603], ["O", "1a", 0.7171, 0.9235, 0.2169], ["O", "1a", 0.7402, 0.9443, 0.7242], ["O", "1a", 0.8172, 0.6109, 0.8151], ["O", "1a", 0.8228, 0.6109, 0.4552], ["O", "1a", 0.8991, 0.2955, 0.5571], ["O", "1a", 0.9042, 0.3044, 0.0663]], "relaxed_in": "r²SCAN+U (U = 2.7 eV on Mo)", "starting_structure": "a guess, made by putting other elements into another crystal's structure, and relaxing or resizing it with learned potentials"}, "ground_state": {"method": "r²SCAN+U", "program": "our DFT code", "energy_above_hull_meV_per_atom": 0, "magnetic_order": "ferrimagnetic", "kind_of_order_is_decided_in_this_method": false}, "notes_on_the_results": {"notes": ["The remaining notes are on the crystal's structure and ground state.", "The crystal's structure is within 0.1 Å of space group C2.", "The crystal's relaxation began in space group C2/m with 19 atoms in the primitive cell, and didn't keep that symmetry.", "The magnetic order is undecided, since the lowest states are too close to rank with confidence.", "Against the structure on which the magnetic orders were first compared, the lowest one's relaxation strains the crystal by up to 3.3% and shifts atoms by up to 0.13 Å.", "The electrons with a U may settle in several states, and this is the lowest that a search found in this cell.", "A U works against bonds between atoms of Mo or W, and favours moments in their place: in our tests with r²SCAN, it removed the pairs of MoO₂'s measured structure, and took the real La₂Mo₂O₇ from 9 to 67 meV per atom above the hull. Here such atoms have moments and lie near enough to bond, so those moments, the structure and any gap may be false."]}, "run_times": {"this_property": ["Our DFT code, r²SCAN+U single point with density of states (19 atoms, 100 k-points, 880-point k-mesh for the density of states, spin-polarised): 6.2 min on 16 vCPUs (AMD EPYC)."]}}